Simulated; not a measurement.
{"formula": "CuPdRhSe4", "space_group": "Imma", "property": "orbital make-up of the electronic states", "method": {"name": "r²SCAN, with Löwdin's projections of the states", "program": "our DFT code", "known_error": "In our tests on 61 crystals, our DFT code and VASP agreed within 0.05 eV on a centre and 1 point on a share nine times in ten, but another choice of orbitals often changes a share by 10 to 60% of itself, and typically moves a centre by 0.1 eV, or by 0.3 for an early metal's d and 0.7 for a metal's p."}, "notes": ["Our DFT code projects the states on free atoms' orbitals, made orthogonal by Löwdin's method, and our own script averages over energy, so counts and shares are approximate.", "A shell's centre is the mean energy of the middle 80% of its filled states, over all its element's atoms, and its marks are the means around their 10% and 90% points. Its count includes its share of the bonds, so a formally empty shell has one too.", "Energies are from the Fermi level, and states are counted down to −12 eV, or −17 for Se 4p. A shell may have gaps between its marks, so its centre is a mean and needn't be a level. Weight in a distant band can pull a mark far out, and the centre too.", "Densities of states are of both spins, and are converged to about 5%, except beside narrow peaks and in dips. Those at the Fermi level are averaged over about 0.1 eV, so beside a steep edge they take in its tail.", "The rest of the states lies in shells that aren't named, such as most elements' outer s, or in no orbital, as between the atoms. Most metals' empty p shells aren't projected on, so their neighbours' counts and shares take in part of that weight.", "These states are calculated without spin–orbit coupling, which would split Se 4p."], "structure": {"cell": {"a": 7.329, "b": 7.381, "c": 10.355}, "sites": [["Cu", "4e", 0, 0.25, 0.6277], ["Pd", "4a", 0, 0, 0], ["Rh", "4c", 0.25, 0.25, 0.25], ["Se", "8h", 0, 0.022, 0.2433], ["Se", "8i", 0.2341, 0.25, 0.0103]], "relaxed_in": "r²SCAN", "starting_structure": "a calculated one from the Alexandria database"}, "values": {"filled_shells": {"Cu 3d": {"electrons_per_atom": 9.7, "centre_eV": -2.47, "lower_mark_eV": -3.9, "upper_mark_eV": -1.4}, "Pd 4d": {"electrons_per_atom": 8.7, "centre_eV": -4.0, "lower_mark_eV": -5.6, "upper_mark_eV": -2.2}, "Rh 4d": {"electrons_per_atom": 7.9, "centre_eV": -2.71, "lower_mark_eV": -5.1, "upper_mark_eV": -0.9}, "Se 4p": {"electrons_per_atom": 4.4, "centre_eV": -3.62, "lower_mark_eV": -5.8, "upper_mark_eV": -0.8}}, "states_at_the_fermi_level_per_eV_per_atom": 0.32, "mean_states_per_eV_per_atom_in_ranges_from_the_fermi_level": {"−1.5 to 0 eV": 0.65, "−0.3 to 0 eV": 0.6, "0 to 0.3 eV": 0.23, "0 to 1.5 eV": 0.45}, "shares_at_the_fermi_level_percent": {"Se 4p": 68, "Cu 3d": 13, "Rh 4d": 8, "Pd 4d": 7, "the rest": 4}, "states_at_the_fermi_level_per_eV_per_atom_of_its_element": {"Cu 3d": 0.29, "Pd 4d": 0.16, "Rh 4d": 0.17, "Se 4p": 0.37}}, "ground_state": {"method": "r²SCAN", "program": "our DFT code", "energy_above_hull_meV_per_atom": 0, "magnetic_order": "none"}, "notes_on_the_results": {"notes": ["Within 1.5 eV of the Fermi level the density of states, per eV and atom and averaged over about 0.1 eV, is highest (1.12) at the lower end of that range. Within 1.5 eV of the Fermi level it is lowest (0.21) at +0.10 eV."]}, "run_times": {"this_property": ["Our DFT code, r²SCAN single point with density of states (14 atoms, 7×7×7 k-mesh, 13×13×13 k-mesh for the density of states): 40 s on 16 vCPUs (AMD EPYC)."]}}